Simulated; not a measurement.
{"property": "adsorption energy", "adsorbate": "CH4", "adsorbate_name": "methane", "adsorbate_formula": "CH4", "surface": "bare MgO(100)", "series": ["Adsorption of the hydrides of C, N, O and F on bare MgO(100), changing the element", "Adsorption of the fluoromethanes on bare MgO(100), changing the number of F", "Adsorption of compounds of C on bare MgO(100), changing the ligands", "Adsorption of the compounds MH4 on bare MgO(100), changing the central atom M", "Adsorption of CH4 on bare oxides, changing the oxide"], "definition": "The energy of the slab with one adsorbate, less those of the relaxed clean slab and the free adsorbate, so that a negative one means binding. It has no zero-point, thermal or spin–orbit term.", "method": "Plane-wave PAW DFT, with a dipole correction and Gaussian smearing of 0.01 eV, extrapolated to none. r²SCAN+rVV10 relaxed the slabs at a cutoff of 570 eV with the Γ point. rev-vdW-DF2, RPBE-D3, HSE06-D3 and ωB97M-V are self-consistent single points on those structures, at 510 eV (570 for ωB97M-V). D3 is the dftd3 library's, with zero damping for RPBE and Becke–Johnson damping for HSE06. The free adsorbate is in a box, at Γ. The DFT code's cutoffs are the middle of a smooth edge, and its single points have its search for lower electronic states. The slab's runs have no spin, and that with the adsorbate was tested for a magnetic state.", "slab": "The slab was cut from the bulk crystal, with 3 planes, of which the lowest is held. Its back is bare and relaxed. Its cell has 48 Mg and 48 O, and one adsorbate on one side, which is 0.71 per nm².", "search": "The learned potential PET-MAD with D3 proposed poses from 80 starts and 48 further moves. DFT took a few steps in 10 trials, and went on to relax 3. The search was for the whole molecule, and didn't look for its reactions, whose products may lie much lower. Starts were put in contact, so a barrier may lie between the gas and a structure here.", "known_errors": "Against 25 measured energies of small molecules on bare MgO, TiO₂ and ZnO, r²SCAN+rVV10 passed our check. It missed them by 0.12 eV on average (20% of their mean), always binding too strongly, and changes between like cases by 0.08 eV (23%). The other methods' errors in the energies were 9% in rev-vdW-DF2, 17% in RPBE-D3, 24% in HSE06-D3 and 19% in ωB97M-V. In 76 adsorptions of molecules on silicon and, less often, its oxide and nitride, mostly weak ones, the mean differences from our values corrected to CCSD(T) were 8% (0.05 eV) for r²SCAN+rVV10, 10% for rev-vdW-DF2, 12% for ωB97M-V, 15% for RPBE-D3 and 17% for HSE06-D3. In 70 random cases, two searches that were at least as thorough as this one differed by over 0.05 eV in five (by up to 1.2 eV, or about 50%), and in a sixth only one of them found a minimum with the molecule whole. So a lower structure is missed in a few per cent or more. In 25 cases, 1.3 to 2 times the area moved the energy by 0.02 eV on average (1%), and 0.19 at most. In 27 cases on nine crystalline faces, a slab half as thick again moved it by 0.01 eV on average (1%) and 0.08 at most, but on rutile TiO₂(110) the thickness moved it by up to 0.3 eV (12%).", "adsorption_energy_eV": {"r²SCAN+rVV10": -0.18, "rev-vdW-DF2": -0.12, "RPBE-D3": -0.23, "HSE06-D3": -0.24, "ωB97M-V": -0.18}, "agreement": "The 5 functionals agree on the sign. They span 0.12 eV, or 67% of r²SCAN+rVV10's value.", "in_r²SCAN+rVV10": {"geometry": {"about": "A bond here is a distance within 0.4 Å of the sum of two covalent radii, or 0.3 Å with H.", "binding": "No atom of it is within bonding distance of the surface, and it has no ordinary hydrogen bond.", "pair_that_comes_nearest_to_a_bond_ang": {"adsorbate H to surface Mg": 2.56}, "height_of_its_lowest_C_over_the_outermost_Mg_and_O_ang": 3.02, "its_most_changed_bonds_free_and_adsorbed_ang": {"C–H": [[1.087, 1.092], [1.088, 1.092], [1.087, 1.088], [1.088, 1.088]]}, "largest_move_in_the_slab_but_for_H_ang": {"Mg": 0.02}, "shortest_distance_to_its_periodic_images_ang": 10.61}, "parts_of_the_energy_eV": {"straining_the_slab": 0.0, "straining_the_adsorbate": 0.0, "joining_the_two_in_those_shapes": -0.18}, "rVV10's_term_within_the_whole_eV": -0.09, "bader_charges_e": {"net_on_the_adsorbate's_atoms": -0.03}, "dipole_of_the_free_adsorbate_debye": 0.0, "shift_of_the_vacuum_level_on_adsorption_eV": -0.05, "vibrations": {"about": "Harmonic and unscaled. The slab is fixed. Modes against the surface are rough, and those under 100 cm⁻¹ aren't listed.", "free_per_cm": [3151, 3149, 3149, 3031, 1561, 1561, 1326, 1325, 1325], "adsorbed_per_cm": [3146, 3121, 3103, 2995, 1577, 1556, 1338, 1337, 1307, 262, 125, 103], "change_of_zero_point_energy_on_adsorption_eV": 0.03}, "structure": {"about": "In Å, from the slab's nearest atom, with z along the outward normal.", "cell_ang": [[11.866, 0.0, 0.0], [0.0, 11.866, 0.0], [0.0, 0.0, 21.0]], "adsorbate": ["C -0.03 -0.03 3.02", "H 0.63 -0.64 2.40", "H -0.64 0.63 2.40", "H 0.58 0.57 3.70", "H -0.68 -0.69 3.59"], "nearest_atoms_of_the_slab": ["Mg 0.00 0.00 0.00", "O 1.49 -1.49 0.03", "O -1.49 1.49 0.03", "O -1.48 -1.48 0.02", "O 1.49 1.48 0.02", "Mg 0.00 -2.97 -0.02", "Mg -2.97 0.00 -0.02", "Mg 2.97 0.00 -0.02", "Mg 0.00 2.97 -0.02", "Mg 2.97 -2.97 -0.02"]}}, "orbital_levels_from_the_vacuum_eV": {"about": "A thin slab's edges differ from a thick crystal's, and may be those of either face. An empty level within 1.2 eV of the vacuum is left out.", "r²SCAN+rVV10": {"clean_slab_over_the_whole_zone": {"highest_filled": -5.45, "lowest_empty": -1.36}, "free_adsorbate": {"highest_filled": -9.78}, "with_the_adsorbate_on_the_mesh": {"highest_filled": -5.39, "lowest_empty": -1.3, "shares_of_those_on_the_adsorbate": [0.0, 0.07]}}, "HSE06": {"clean_slab_over_the_whole_zone": {"highest_filled": -6.1, "lowest_empty": -1.22}, "free_adsorbate": {"highest_filled": -10.58}, "with_the_adsorbate_on_the_mesh": {"highest_filled": -6.06, "shares_of_those_on_the_adsorbate": [0.0]}}}, "runs_below": "They are those on the slab with its adsorbate, and any that ran out of memory. The references' had like inputs, and are left out with their warnings. The first steps were stopped after six on purpose, which the DFT code can call a failure.", "run_times": ["search for poses with the learned potential PET-MAD-S 1.6.0 and D3 (101 atoms): 520 s on 16 vCPUs (Intel Xeon).", "r²SCAN+rVV10 first steps from several poses in the DFT code, 3 runs (101 atoms): 211 to 422 s each on 8 vCPUs (AMD EPYC).", "r²SCAN+rVV10 relaxation, 2 runs (101 atoms): 35 to 141 s each on 8 vCPUs (AMD EPYC).", "r²SCAN+rVV10 forces at displaced structures, for vibrations, in the DFT code (101 atoms): 791 s on 8 vCPUs (AMD EPYC).", "r²SCAN+rVV10 single point (101 atoms): 183 s on 8 vCPUs (AMD EPYC).", "rev-vdW-DF2 and RPBE single points (101 atoms): 48 s on 8 vCPUs (AMD EPYC).", "HSE06 single point (101 atoms): 18 s on one H200.", "ωB97M-V single point (101 atoms): 20 s on one H200."]}